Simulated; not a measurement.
{"formula": "FrTl5Cl6", "space_group": "C2/m", "property": "electric field gradients and quadrupole couplings", "method": {"name": "r²SCAN+rVV10", "program": "dft", "known_error": "In our tests on 74 crystals, 83 quadrupole couplings of various elements lay typically 10% from the measured ones, and within 25% four times in five, though small ones can be far off."}, "notes": ["The gradients are for atoms at rest. Vzz is the tensor's principal value of largest size. A coupling is the size of eQVzz/h, for the isotope's tabulated quadrupole moment Q (Stone, IAEA, INDC(NDS)-0833, 2021). A site's number counts its element's sites in the structure's order.", "Spin–orbit coupling is left out, which can move the gradients at and beside Tl. In our tests it moved some heavy elements' by next to nothing, and Bi's in Bi₂Se₃ by over half.", "The remaining notes are on the crystal's structure and ground state.", "Nearly all the compounds of Fr from which the hull is built are copies of like elements' compounds, so a missing competing phase is likelier than usual.", "Without spin–orbit coupling, the gap in r²SCAN+rVV10 of a halide of Tl or Pb is typically about 10% too narrow.", "With spin–orbit coupling a gap in r²SCAN+rVV10 is usually too narrow, so it needn't be nearer the real one than the gap without."], "caution": "Some of these results are doubtful; see the notes after them.", "values": {"sites": {"Fr": {"Vzz_1e21_V_per_m2": -8.69, "asymmetry": 0.42}, "Tl1": {"Vzz_1e21_V_per_m2": 4.91, "asymmetry": 0.91}, "Tl2": {"Vzz_1e21_V_per_m2": 3.89, "asymmetry": 0.55}, "Tl3": {"Vzz_1e21_V_per_m2": 4.24, "asymmetry": 0.19}, "Cl1": {"Vzz_1e21_V_per_m2": -1.52, "asymmetry": 0.11, "Vzz_axis": "along its bonds to Fr and Tl", "isotope": "35Cl", "quadrupole_coupling_size_MHz": 3.0, "highest_NQR_line_MHz": 1.5}, "Cl2": {"Vzz_1e21_V_per_m2": 0.66, "asymmetry": 0.53, "Vzz_axis": "towards a neighbouring Tl", "isotope": "35Cl", "quadrupole_coupling_size_MHz": 1.3, "highest_NQR_line_MHz": 0.681}}}, "structure": {"cell": {"a": 7.991, "b": 13.437, "c": 7.96, "beta": 108.52}, "sites": [["Fr", "2a", 0, 0, 0], ["Tl", "2d", 0, 0.5, 0.5], ["Tl", "4g", 0, 0.3291, 0], ["Tl", "4h", 0, 0.1586, 0.5], ["Cl", "4i", 0.2854, 0, 0.764], ["Cl", "8j", 0.2298, 0.3219, 0.7294]], "relaxed_in": "r²SCAN+rVV10", "starting_structure": "a guess, made by putting other elements into another crystal's structure, with its cell estimated from like compounds, by learned potentials and a fit to DFT's volumes"}, "ground_state": {"method": "r²SCAN+rVV10", "program": "dft", "energy_above_hull_meV_per_atom": 46, "magnetic_order": "none"}, "notes_on_the_results": {"notes": ["By Löwdin's projections, Cl1's p orbital along the axis of Vzz holds 1.86 electrons, and the two across it 1.82 each on average; Cl2's p orbital along the axis of Vzz holds 1.82 electrons, and the two across it 1.84 each on average. These counts move charge from anions to cations, so they compare only between sites with like neighbours, and to about 0.03 electron. In our tests an imbalance of under 0.2 electron followed the gradient poorly.", "We haven't compared a gradient at Fr, Tl1, Tl2 and Tl3 with measurement, so the known error doesn't cover it.", "Where the asymmetry is near 1, Vzz's sign and axis say little."]}, "run_times": {"this_property": ["r²SCAN+rVV10 single point with electric field gradients (12 atoms, 96 k-points): 16 s on 16 vCPUs (Intel Xeon).", "r²SCAN+rVV10 single point (12 atoms, 96 k-points): 27 s on 16 vCPUs (Intel Xeon).", "Together these used 11 vCPU-minutes."]}}